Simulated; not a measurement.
{"material": "amorphous La₀.₈Ta₀.₂O₁.₇ on 4H-SiC", "family": "amorphous insulators on GaN and silicon carbide", "design": {"channel": "4H-SiC", "host": "La", "guest": "Ta", "share": 0.2, "nitrogen": 0}, "what": "one cell of amorphous La₀.₈Ta₀.₂O₁.₇", "formula": "La27Ta7O58", "method": "Quenched from the melt with the learned potential PET-MAD, which also gave the vibrations, and relaxed with its cell in r²SCAN (our DFT code). The gap with vibrations is from one snapshot, so its difference from the gap at rest is noisy. A gap is at Γ. It passes over one filled level for every 20 anions, and up to as many empty ones that are spread over fewer than ten atoms. The optical permittivity is from r²SCAN in VASP.", "check_against_measurements": {"summary": "Barriers for holes were compared with 18 photoemission values from three groups, mostly of simple oxides on GaN. A change of insulator within one group's values was 0.63 eV off, against 1.03 eV for predicting no change, but among the metal oxides alone it was hardly better than predicting no change. Barriers for electrons failed the same check (1.6 eV off, no better than no change), and oxynitrides, the interface's own dipole and the other properties are unchecked.", "properties": {"barrier for holes": {"bar": "missed, with an error in a change of 0.63 eV, where 0.5 was allowed and predicting no change gives 1.03", "least_change_taken_as_resolved": "0.65 eV"}}, "failed": {"barrier for electrons": "an error in a change of 1.63 eV, against a bar of 0.50 and 1.60 for predicting no change"}}, "known_limit": "Against 12 measured cases on GaN and SiC, ten of this method's conduction edges were within about 0.8 eV, as often high as low. MgO's was about 3 eV too low, and that of an oxide of Al and Ti 1.5 eV too high. So a change in the barrier for electrons between insulators was no better than predicting none.", "caveats": ["By our own rule, a cell is partly crystallised if its cations' strongest Bragg peak is over half a perfect crystal's. Glassy ones have 0.15 to 0.4 of it, and some lie between.", "The hybrid's gaps of these glasses can miss those of real films by about 2 eV either way. Silica's is 9.9 eV against a measured 8.9 (Afanas'ev and Stesmans, 2000), and MgO's barriers on GaN are 2.3 eV for holes and 0.1 for electrons, against a measured 1.2 and 2.8 (Supardan and colleagues, 2019)."], "quench_ps": 14.1, "partly_crystallised": false, "density_g_cm3": 6.485, "optical_permittivity_zz": 4.101, "gap_ev": {"r2scan": 4.062, "hse06": 5.113, "dielectric_dependent_pbe0": 5.805, "dielectric_dependent_pbe0_with_vibrations": 5.492}, "cations": {"La": {"anions_around": 6.963, "median_bond_angstrom": 2.497}, "Ta": {"anions_around": 5.143, "median_bond_angstrom": 1.942}}, "largest_force_left_ev_angstrom": 0.029, "structure_from_learned_potential": {"lattice_angstrom": [[11.524, 0.0, 0.0], [0.0, 11.524, 0.0], [0.0, 0.0, 11.524]], "sites_fractional": [["La", 0.6105, 0.4223, 0.657], ["La", 0.2598, 0.8743, 0.9625], ["O", 0.6619, 0.2591, 0.547], ["O", 0.8442, 0.5056, 0.3702], ["La", 0.8023, 0.2929, 0.4076], ["O", 0.7016, 0.9931, 0.5589], ["Ta", 0.7869, 0.1329, 0.1662], ["O", 0.8388, 0.9708, 0.1789], ["La", 0.057, 0.6125, 0.9487], ["Ta", 0.2498, 0.3737, 0.3852], ["O", 0.8198, 0.7787, 0.7321], ["O", 0.972, 0.4497, 0.0471], ["La", 0.535, 0.9253, 0.9845], ["O", 0.9843, 0.5971, 0.7456], ["O", 0.4024, 0.0875, 0.9725], ["O", 0.653, 0.5936, 0.2185], ["O", 0.0012, 0.9459, 0.3807], ["La", 0.6284, 0.8485, 0.6799], ["O", 0.1545, 0.7464, 0.0844], ["O", 0.1858, 0.9721, 0.8052], ["Ta", 0.1112, 0.8274, 0.4373], ["O", 0.0365, 0.7176, 0.3111], ["O", 0.3871, 0.3227, 0.0771], ["O", 0.7197, 0.1197, 0.3241], ["O", 0.7156, 0.7312, 0.4439], ["O", 0.8136, 0.5618, 0.9033], ["O", 0.3933, 0.3732, 0.8562], ["O", 0.1651, 0.4117, 0.5238], ["O", 0.4201, 0.5072, 0.6508], ["O", 0.9343, 0.0148, 0.7828], ["La", 0.3941, 0.6662, 0.7934], ["La", 0.8115, 0.3549, 0.9712], ["Ta", 0.8153, 0.6162, 0.7497], ["La", 0.7761, 0.1386, 0.6994], ["La", 0.0287, 0.316, 0.1789], ["La", 0.8307, 0.936, 0.9441], ["O", 0.3593, 0.0008, 0.4348], ["O", 0.4139, 0.7311, 0.3145], ["O", 0.3546, 0.4797, 0.3115], ["Ta", 0.2668, 0.3845, 0.9675], ["O", 0.1407, 0.2029, 0.6726], ["La", 0.4058, 0.6228, 0.4886], ["La", 0.7681, 0.9266, 0.3817], ["O", 0.4277, 0.1468, 0.6534], ["O", 0.2388, 0.5233, 0.0406], ["O", 0.173, 0.2623, 0.031], ["O", 0.1503, 0.0135, 0.0636], ["O", 0.6742, 0.2941, 0.8011], ["O", 0.1512, 0.9322, 0.56], ["La", 0.314, 0.1372, 0.1471], ["La", 0.3123, 0.3131, 0.671], ["O", 0.1227, 0.468, 0.3027], ["O", 0.7812, 0.3023, 0.1887], ["O", 0.6142, 0.4081, 0.0296], ["O", 0.8076, 0.4976, 0.6319], ["O", 0.1648, 0.4019, 0.8348], ["O", 0.9126, 0.1648, 0.0554], ["O", 0.9527, 0.1903, 0.3195], ["O", 0.9207, 0.2647, 0.819], ["La", 0.0369, 0.8905, 0.1715], ["O", 0.2177, 0.8648, 0.3061], ["O", 0.6711, 0.9915, 0.8217], ["La", 0.5209, 0.1365, 0.4516], ["La", 0.3338, 0.9718, 0.6588], ["Ta", 0.4058, 0.8939, 0.3152], ["O", 0.4411, 0.7775, 0.6042], ["O", 0.639, 0.6245, 0.7567], ["O", 0.2079, 0.6799, 0.4581], ["O", 0.2062, 0.7213, 0.8265], ["O", 0.372, 0.3088, 0.4737], ["La", 0.0778, 0.1306, 0.8742], ["O", 0.5608, 0.9319, 0.3446], ["La", 0.0215, 0.5727, 0.4568], ["O", 0.3956, 0.9396, 0.1594], ["La", 0.0103, 0.3722, 0.6903], ["O", 0.5967, 0.4977, 0.44], ["O", 0.1946, 0.2372, 0.3146], ["O", 0.4377, 0.8761, 0.8121], ["O", 0.9205, 0.2321, 0.5602], ["La", 0.231, 0.6434, 0.2302], ["La", 0.5289, 0.2376, 0.9306], ["Ta", 0.7066, 0.5902, 0.3684], ["La", 0.6336, 0.6231, 0.0085], ["O", 0.6963, 0.8075, 0.0082], ["La", 0.5266, 0.3868, 0.2119], ["O", 0.6709, 0.1116, 0.0557], ["O", 0.0003, 0.7531, 0.5402], ["O", 0.4772, 0.2104, 0.2672], ["O", 0.4596, 0.713, 0.9798], ["La", 0.0709, 0.1257, 0.4736], ["O", 0.9825, 0.81, 0.9389], ["La", 0.038, 0.8348, 0.733]]}, "structure_after_r2scan": {"lattice_angstrom": [[11.532, 0.264, 0.12], [0.264, 11.376, -0.408], [0.12, -0.408, 11.626]], "sites_fractional": [["La", 0.6155, 0.4227, 0.6599], ["La", 0.2555, 0.8678, 0.9695], ["O", 0.6623, 0.255, 0.5461], ["O", 0.863, 0.4898, 0.3524], ["La", 0.8042, 0.2912, 0.4147], ["O", 0.7, 0.9875, 0.5553], ["Ta", 0.7888, 0.1375, 0.171], ["O", 0.8377, 0.9671, 0.1723], ["La", 0.0534, 0.6124, 0.9532], ["Ta", 0.2523, 0.3713, 0.387], ["O", 0.8171, 0.7801, 0.7424], ["O", 0.962, 0.4532, 0.0516], ["La", 0.5298, 0.9255, 0.9966], ["O", 0.9861, 0.5953, 0.7482], ["O", 0.3968, 0.0802, 0.9669], ["O", 0.6578, 0.5851, 0.209], ["O", 0.9932, 0.9535, 0.3977], ["La", 0.6277, 0.8551, 0.6832], ["O", 0.1508, 0.7518, 0.0929], ["O", 0.1864, 0.9698, 0.8136], ["Ta", 0.1059, 0.8281, 0.4441], ["O", 0.037, 0.7212, 0.3161], ["O", 0.3904, 0.3167, 0.0666], ["O", 0.7151, 0.12, 0.3273], ["O", 0.73, 0.7227, 0.4294], ["O", 0.8105, 0.5573, 0.8996], ["O", 0.3952, 0.3819, 0.8547], ["O", 0.159, 0.4168, 0.524], ["O", 0.4249, 0.5094, 0.6409], ["O", 0.9339, 0.012, 0.789], ["La", 0.4026, 0.6704, 0.7869], ["La", 0.8045, 0.3512, 0.9717], ["Ta", 0.815, 0.6157, 0.7532], ["La", 0.7872, 0.1319, 0.6928], ["La", 0.0235, 0.3318, 0.1821], ["La", 0.8225, 0.9386, 0.943], ["O", 0.3598, 0.0096, 0.4471], ["O", 0.4111, 0.7317, 0.3104], ["O", 0.3597, 0.4719, 0.3194], ["Ta", 0.27, 0.3835, 0.9698], ["O", 0.1575, 0.1942, 0.6608], ["La", 0.417, 0.6239, 0.4792], ["La", 0.7666, 0.9213, 0.3751], ["O", 0.4343, 0.1613, 0.6959], ["O", 0.2328, 0.5257, 0.0472], ["O", 0.1718, 0.2687, 0.033], ["O", 0.1452, 0.0213, 0.0699], ["O", 0.6811, 0.2908, 0.7935], ["O", 0.1556, 0.9334, 0.5675], ["La", 0.3122, 0.1447, 0.1432], ["La", 0.3117, 0.3276, 0.6747], ["O", 0.129, 0.4698, 0.3049], ["O", 0.7465, 0.3079, 0.1976], ["O", 0.6096, 0.4098, 0.0142], ["O", 0.8167, 0.4921, 0.6289], ["O", 0.1638, 0.3959, 0.8402], ["O", 0.9026, 0.1677, 0.0455], ["O", 0.9332, 0.1856, 0.281], ["O", 0.925, 0.2654, 0.8147], ["La", 0.0382, 0.9087, 0.1829], ["O", 0.2148, 0.8754, 0.3193], ["O", 0.6647, 0.0133, 0.8193], ["La", 0.5236, 0.1374, 0.4416], ["La", 0.3328, 0.9864, 0.6745], ["Ta", 0.3987, 0.8973, 0.3175], ["O", 0.4472, 0.7799, 0.6011], ["O", 0.6387, 0.6253, 0.7554], ["O", 0.2102, 0.6819, 0.4572], ["O", 0.2071, 0.7127, 0.8301], ["O", 0.3638, 0.2957, 0.4784], ["La", 0.0711, 0.1328, 0.8875], ["O", 0.5566, 0.9304, 0.3364], ["La", 0.0193, 0.5746, 0.46], ["O", 0.3853, 0.941, 0.1648], ["La", 0.0115, 0.3711, 0.6926], ["O", 0.616, 0.4901, 0.4307], ["O", 0.1892, 0.2357, 0.3144], ["O", 0.4465, 0.876, 0.8122], ["O", 0.9331, 0.2271, 0.5522], ["La", 0.2291, 0.6432, 0.2341], ["La", 0.5251, 0.2133, 0.8931], ["Ta", 0.7201, 0.5774, 0.3523], ["La", 0.6257, 0.6209, 0.0082], ["O", 0.6916, 0.8041, 0.9921], ["La", 0.5383, 0.3723, 0.1974], ["O", 0.6696, 0.1081, 0.0623], ["O", 0.9976, 0.7598, 0.5473], ["O", 0.4669, 0.2076, 0.2663], ["O", 0.4518, 0.72, 0.9819], ["La", 0.0979, 0.1216, 0.4788], ["O", 0.9843, 0.8131, 0.9421], ["La", 0.0431, 0.8285, 0.7402]]}, "run_times": ["r²SCAN and HSE06 on the channel's crystal in our DFT code (8 atoms): 8 s on 16 vCPUs (Intel Xeon).", "melt, quench and vibrations of the glass with PET-MAD, 6 runs (92 atoms): 777 to 932 s each on 4 vCPUs (Intel Xeon).", "r²SCAN relaxation of the glass in our DFT code, 6 runs (92 atoms): 192 to 1,017 s each on 16 vCPUs (AMD EPYC, Intel Xeon).", "levels of the glass in our DFT code, once with HSE06 and twice with dielectric-dependent PBE0, 6 runs (92 atoms): 218 to 322 s each on 16 vCPUs (AMD EPYC).", "melt and quench of the insulator on the channel with PET-MAD, 10 runs (261 atoms): 638 to 2,493 s each on 16 vCPUs (AMD EPYC, Intel Xeon).", "r²SCAN relaxation of the stack in our DFT code, 10 runs (357 atoms): 313 to 777 s each on 16 vCPUs (AMD EPYC, Intel Xeon)."]}